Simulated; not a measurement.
{"formula": "Sn3IrS8", "space_group": "C2/m", "property": "Mössbauer parameters", "of": {"nucleus": "119Sn"}, "method": {"name": "r²SCAN+rVV10", "program": "dft", "known_error": "In our tests its isomer shifts missed 27 measured ones by 0.12 mm/s on average, and its splittings were typically a quarter off, and too large for tin(II)."}, "notes": ["The parameters are for atoms at rest. Velocities are for the γ ray of 23.87 keV. The splitting has the sign of eQVzz, for the excited level's tabulated quadrupole moment Q of −132 mb (Stone, IAEA, INDC(NDS)-0833, 2021). A site's number counts its element's sites in the structure's order.", "The isomer shift is against CaSnO₃ or SnO₂, from the density at the nucleus by a straight line that is fitted to the measured shifts of 27 sites. How well it ranks similar crystals hasn't been tested.", "Spin–orbit coupling is left out, which can move the gradients at and beside Sn and Ir. In our tests it moved some heavy elements' by next to nothing, and Bi's in Bi₂Se₃ by over half.", "Where the asymmetry is near 1, the signs and Vzz's axis say little."], "values": {"sites": {"Sn1": {"isomer_shift_mm_per_s": 1.37, "quadrupole_splitting_mm_per_s": 0.48, "Vzz_1e21_V_per_m2": -5.25, "asymmetry": 0.81, "Vzz_axis": "along b"}, "Sn2": {"isomer_shift_mm_per_s": 1.37, "quadrupole_splitting_mm_per_s": 0.54, "Vzz_1e21_V_per_m2": -6.42, "asymmetry": 0.36, "Vzz_axis": "at 40° to its shortest bond (to S)"}}, "mean_isomer_shift_mm_per_s": 1.37}, "structure": {"cell": {"a": 12.724, "b": 7.318, "c": 8.293, "beta": 139.12}, "sites": [["Sn", "2a", 0, 0, 0], ["Sn", "4e", 0.25, 0.25, 0], ["Ir", "2b", 0, 0.5, 0], ["S", "4i", 0.0303, 0, 0.7262], ["S", "4i", 0.4664, 0, 0.2475], ["S", "8j", 0.1986, 0.2678, 0.2448]], "relaxed_in": "r²SCAN+rVV10", "starting_structure": "a calculated one, made by putting other elements into a structure from the Materials Project or the Crystallography Open Database and relaxing it with the learned potential PET-OMat"}, "ground_state": {"method": "r²SCAN+rVV10", "program": "dft", "energy_above_hull_meV_per_atom": 35, "magnetic_order": "none"}, "notes_on_the_results": {"notes": ["By Löwdin's projections, Sn1's valence shell holds 1.23 s and 1.99 p electrons, of which the p orbital along the axis of Vzz holds 0.68 electrons, and the two across it 0.65 each on average; Sn2's valence shell holds 1.23 s and 1.98 p electrons, of which the p orbital along the axis of Vzz holds 0.69 electrons, and the two across it 0.65 each on average. These counts move charge from anions to cations, so they compare only between sites with like neighbours, and to about 0.03 electron. In our tests an imbalance of under 0.2 electron followed the gradient poorly. In a few test crystals an s electron was worth about +3.6 mm/s of shift, and a p electron −0.4.", "The remaining notes are on the crystal's structure and ground state.", "The ground state's Fermi level lies about 0.3 eV below a gap of about 1.7 eV, with 1 hole between them for every 12 atoms."]}, "run_times": {"this_property": ["r²SCAN+rVV10 single point with electric field gradients, 2 runs (12 atoms): 12 s (336 k-points) and 22 s (800 k-points) on 16 vCPUs (AMD EPYC).", "r²SCAN+rVV10 single point (12 atoms, 336 k-points): 19 s on 16 vCPUs (AMD EPYC).", "Together these used 14 vCPU-minutes."]}}